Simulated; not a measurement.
{"formula": "BaSr3Ti4O12", "space_group": "I4mm", "property": "core-level shift in X-ray photoemission", "of": {"line": "Sr 3d", "reference": "strontium, in space group 225"}, "method": {"name": "r²SCAN without spin–orbit coupling, with a core electron taken out of one atom in a supercell of 80 atoms, and the valence electrons relaxed (ΔSCF). Our own script subtracts the reference crystal's result", "program": "VASP 6.6.1, with our DFT code and pydefect 0.10.1 for a charged supercell's images", "known_error": "In our tests on 16 lines of oxides with a gap, 11 shifts were 0.4 to 1.5 eV above the measured ones, by 1.1 on average, and the others, which were Ti's and those of the narrow-gap Bi₂O₂Se, were up to 0.8 below them."}, "notes": ["The hole leaves the supercell charged. The screening part includes a correction of +0.38 eV for its periodic images, with the electrons' permittivity of 5.3 to 5.6 that our DFT code gives in r²SCAN.", "Counted from the valence band's top, as the known error's measurements of such crystals are too, a shift tells as much of that top as of the atom's charge. Counted from the Fermi level, as most spectra are, the line would lie higher by up to that top's real distance from the conduction band. The top is r²SCAN's, whose error differs between kinds of state, so a small shift between two crystals with unlike tops may be the functional's.", "The sites of Sr are numbered as the structure lists them, and a value without a site is the mean over its atoms.", "A positive shift is a higher binding energy than the reference's. The initial-state part is from the level's depth in the ground state, and the screening part is positive where the hole is screened less well than in the reference. Satellites, vibrations and surfaces are left out.", "The level's depth is from the crystal's own cell, and the screening part from two runs of the supercell with the same settings, with the hole and without. There the hole's atom is a species of its own, and the others may have softer PAW files.", "The reference was calculated at its measured structure.", "The remaining notes are on the crystal's structure and ground state.", "The gap in r²SCAN is typically 20 to 30% too narrow, by our tests."], "structure": {"cell": {"a": 7.844, "c": 7.927}, "sites": [["Ba", "2a", 0, 0, 0.0004], ["Sr", "2a", 0, 0, 0.4955], ["Sr", "4b", 0, 0.5, 0.4962], ["Ti", "8c", 0.2497, 0.2497, 0.744], ["O", "8c", 0.2472, 0.2472, 0.5089], ["O", "8d", 0.2512, 0, 0.2589], ["O", "8d", 0.2527, 0, 0.7565]], "relaxed_in": "r²SCAN", "starting_structure": "an ordered model of a disordered alloy, made by putting other elements into a structure from the Materials Project or the Crystallography Open Database and relaxing it with the learned potential PET-OMat"}, "values": {"binding_energy_from_the_valence_band_top_eV": 131.49, "binding_energy_shift_eV": -2.71, "initial_state_part_eV": -4.25, "screening_part_eV": 1.54, "binding_energy_from_the_valence_band_top_by_site_eV": {"Sr1": 131.48, "Sr2": 131.5}, "binding_energy_shift_by_site_eV": {"Sr1": -2.72, "Sr2": -2.7}, "initial_state_part_by_site_eV": {"Sr1": -4.26, "Sr2": -4.24}, "screening_part_by_site_eV": {"Sr1": 1.54, "Sr2": 1.54}, "counted_from": "the valence band's top", "reference_counted_from": "the Fermi level"}, "ground_state": {"method": "r²SCAN", "program": "our DFT code", "energy_above_hull_meV_per_atom": 5, "magnetic_order": "none"}, "run_times": {"this_property": ["Our DFT code, r²SCAN DFPT permittivity and Born charges with their ground state (20 atoms, 72 k-points, further k-points of its own for the field's response): 19 s on 16 vCPUs (AMD EPYC).", "pydefect, image-charge correction: 3 s on 4 vCPUs (AMD EPYC).", "Its runs, timed or not, include those on its reference."]}}